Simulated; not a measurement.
{"formula": "TlSnPS4", "space_group": "Pna2_1", "property": "band gap", "method": {"name": "HSE06, without phonons or spin–orbit coupling, but for the values that name the coupling", "program": "dft", "known_error": "In our tests on 150 semiconductors to which it gave 1 to 4 eV, HSE06 missed the measured gap by 0.3 eV on average, and was up to about 1 eV too narrow in ionic ones."}, "notes": ["The change that spin–orbit coupling makes to the gap is from HSE06 made self-consistent with it.", "In our tests on 16 gaps under 4 eV, HSE06 with the coupling was 0.2 eV narrower than measured on average, and it can be 1 eV narrower in an ionic crystal."], "values": {"band_gap_eV": 2.22, "gap_type": "direct", "valence_top_at": "Γ", "conduction_bottom_at": "Γ", "least_direct_gap_eV": 2.22, "band_gap_with_spin_orbit_eV": 2.08, "least_direct_gap_with_spin_orbit_eV": 2.08}, "structure": {"cell": {"a": 11.819, "b": 8.809, "c": 6.629}, "sites": [["Tl", "4a", 0.1038, 0.1349, 0], ["Sn", "4a", 0.1312, 0.6176, 0.0454], ["P", "4a", 0.1588, 0.3729, 0.4798], ["S", "4a", 0.0463, 0.1947, 0.4943], ["S", "4a", 0.07, 0.5736, 0.4576], ["S", "4a", 0.2374, 0.849, 0.7389], ["S", "4a", 0.2426, 0.8706, 0.2331]], "relaxed_in": "r²SCAN+rVV10", "starting_structure": "a calculated one from the Materials Project"}, "ground_state": {"method": "r²SCAN+rVV10", "program": "dft", "energy_above_hull_meV_per_atom": 2, "band_gap_eV": 1.75, "band_gap_with_spin_orbit_eV": 1.62, "magnetic_order": "none"}, "run_times": {"this_property": ["HSE06 single point with band energies (28 atoms, 18 k-points, bands at 5 k-points): 77 s on 32 vCPUs (AMD EPYC).", "HSE06 single point (28 atoms, 8 k-points): 32 s on 16 vCPUs (AMD EPYC).", "HSE06+SOC single point (28 atoms, 8 k-points): 1.9 min on 32 vCPUs (AMD EPYC).", "Together these used 1.8 vCPU-hours."]}}